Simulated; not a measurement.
{"formula": "Ce5PuP6", "space_group": "C2/m", "property": "relaxed structure and formation energy", "method": {"name": "r²SCAN", "program": "dft", "known_error": "On compounds of Pa to Cm in our tests, with or without rVV10, it missed over 50 measured formation enthalpies by 0.07 to 0.08 eV per atom and 147 volumes by 2.2% on average."}, "notes": ["A learned potential took the relaxation's first steps, and DFT finished it. No distortion of lower symmetry was looked for, except any that an order of spins or orbitals brings, so the crystal may be unstable against one.", "The values with spin–orbit coupling rest on a further run, with no atom moved and the spins started along c. All the others leave it out. With Pa to Cm we haven't tested the coupling's effect on the formation energy against measurement, and it can differ much between functionals and between programs.", "The hull is built from a list of measured and predicted phases of these elements, in the same method. Most of those were relaxed by a learned potential and then loosely by DFT, which in a few left the potential's cell as it was.", "In our tests the cohesive energies of Th to Cm missed by up to 1 eV per atom.", "The density takes Pu's mass number as 244.", "The states at the Fermi level are averaged over about 0.1 eV.", "A label such as Ce1 counts that element's sites, in the structure's order.", "Our list of phases has no other structure of this formula, so none was compared.", "r²SCAN leaves the 4f electron of trivalent Ce at the Fermi level, which can make an insulator a metal. A partly filled 4f shell has several states in r²SCAN, and a calculation can end in one that is up to 0.1 eV per atom above the lowest.", "A partly filled 5f shell has several states in r²SCAN, and a calculation can end in one that is up to 0.1 eV per atom above the lowest, with another gap and another ranking of the magnetic orders. In our tests, r²SCAN's volumes for metals with moments on plutonium ran from 6% too small to 10% too large.", "The moments on plutonium are the spins alone, without the orbital moment, which opposes the spin and is usually as large or larger. The real moments on plutonium, and their order, may be quite different, and in many such metals they vanish. With five 5f electrons plutonium's real moment is about 1 μB at most, and with six it is zero, so a larger spin here doesn't mean a larger real moment.", "Plutonium has no stable isotope, so this crystal is radioactive.", "DFT can miss strong correlation in the 5f bands of plutonium, so the real states at the Fermi level may be quite different.", "r²SCAN can give a metal moments that are too large, or that the real one lacks, and can choose the wrong order.", "The moment on Ce is the spin alone, without the orbital moment, which opposes the spin and is usually larger."], "caution": "Some of these results are doubtful; see the notes after them.", "structure": {"cell": {"a": 7.231, "b": 12.513, "c": 7.226, "beta": 109.5}, "sites": [["Ce", "2a", 0, 0, 0], ["Ce", "4g", 0, 0.3326, 0], ["Ce", "4h", 0, 0.1666, 0.5], ["Pu", "2d", 0, 0.5, 0.5], ["P", "4i", 0.2528, 0, 0.748], ["P", "8j", 0.2482, 0.3346, 0.7483]], "relaxed_in": "r²SCAN", "before_relaxation": {"source": "a calculated one from the Alexandria database", "left_out_as_compressed": true, "compared_with": "the relaxed cell, which is over 3% larger"}}, "values": {"formation_energy_eV_per_atom": -1.719, "energy_above_hull_meV_per_atom": 4, "cohesive_energy_eV_per_atom": 5.34, "band_gap_eV": 0.0, "states_at_fermi_level_per_eV_per_atom": 1.07, "unenhanced_sommerfeld_coefficient_mJ_per_K2_per_mol_of_atoms": 2.53, "density_g_per_cm3": 6.09, "volume_Å3_per_atom": 25.68, "magnetic_order": "antiferromagnetic", "kind_of_order_is_decided_in_this_method": false, "net_moment_μB_per_formula_unit": 0.0, "formation_energy_with_spin_orbit_eV_per_atom": -1.717, "band_gap_with_spin_orbit_eV": 0.0, "states_at_fermi_level_with_spin_orbit_per_eV_per_atom": 1.15, "dimensions_of_bonding": 3, "is_polar": false, "nearest_neighbours_Å": {"Pu–P": 2.92, "Ce–P": 2.95}, "neighbours": {"Ce1": "6 P (4 at 2.95 and 2 at 2.98 Å) [CeP₆ octahedron]", "Ce2": "6 P (4 at 2.95 and 2 at 2.96 Å) [CeP₆ octahedron]", "Ce3": "6 P at 2.95 Å [CeP₆ octahedron]", "Pu": "6 P (2 at 2.92 and 4 at 2.93 Å) [PuP₆ octahedron]", "P1": "1 Pu at 2.92 Å and 5 Ce (4 at 2.95 and 1 at 2.98 Å)", "P2": "1 Pu at 2.93 Å and 5 Ce (4 at 2.95 and 1 at 2.96 Å)"}, "lowest_mixture_of_other_formulas": [{"formula": "CeP", "space_group": "Fm-3m", "share_of_atoms": 0.667, "formation_energy_eV_per_atom": -1.767, "structure_is_from": "the Materials Project"}, {"formula": "CePuP2", "space_group": "R-3m", "share_of_atoms": 0.333, "formation_energy_eV_per_atom": -1.636, "structure_is_from": "Alexandria"}], "energy_above_that_mixture_meV_per_atom": 4}, "notes_on_the_results": {"notes": ["Through their 6 P, Ce1 and Ce2 each share edges with 10 Ce and 2 Pu, and corners with 4 Ce (Ce–P–Ce 179°) and 2 Pu. Through its 6 P, Ce3 shares edges with 9 Ce and 3 Pu, and corners with 6 Ce (Ce–P–Ce 179°). Through its 6 P, Pu shares edges with 12 Ce, and corners with 6 Ce.", "The formation energy is relative to fcc Ce, distorted δ-Pu (not its usual form, antiferromagnetic in r²SCAN, unlike the real metal) and black P (measured enthalpies usually start from red P or else from white P, which lies higher).", "The magnetic order is undecided, since the lowest states are too close to rank with confidence."]}, "run_times": {"relaxation_and_ground_state": ["The learned potential PET-OMat, first guess at the structure, which DFT may not use (12 atoms): 10 s on 4 vCPUs (Intel Xeon).", "r²SCAN single point (12 atoms, 36 k-points, spin-polarised): 3.2 min on 4 vCPUs (Intel Xeon).", "r²SCAN single point, 50 runs (spin-polarised): from 44 s (12 atoms, 180 k-points, light settings) to 79 min (24 atoms, 90 k-points, light settings) on 16 vCPUs, summing to 17 h.", "r²SCAN single point, 2 runs (24 atoms, 144 k-points, spin-polarised): 79 min to 1.9 h each on 32 vCPUs (Intel Xeon).", "r²SCAN relaxation, with its SCF unconverged, 3 runs (spin-polarised): from 2.6 min (12 atoms, 135 k-points) to 26 min (24 atoms, 144 k-points) on 16 vCPUs (Intel Xeon), summing to 52 min.", "r²SCAN relaxation (12 atoms, 135 k-points, spin-polarised, 7 steps): 41 min on 16 vCPUs (Intel Xeon).", "r²SCAN relaxation, 2 runs (24 atoms, 144 k-points, spin-polarised): 2.2 h (4 steps) and 2.7 h (5 steps) on 32 vCPUs (Intel Xeon).", "r²SCAN single point, with its SCF unconverged, 4 runs (24 atoms, spin-polarised): from 6.3 min (96 k-points, light settings) to 42 min (144 k-points) on 16 vCPUs (Intel Xeon), summing to 88 min.", "r²SCAN single point with band energies, with its SCF unconverged, 2 runs (24 atoms, 144 k-points, bands at 238 k-points, spin-polarised): 16 to 33 min each on 16 vCPUs (Intel Xeon).", "r²SCAN single point with band energies (24 atoms, 144 k-points, bands at 238 k-points, spin-polarised): 76 min on 32 vCPUs (Intel Xeon).", "r²SCAN single point with density of states (24 atoms, 32 k-points, 256-point k-mesh for the density of states, spin-polarised): 10 min on 16 vCPUs (Intel Xeon).", "r²SCAN+SOC single point with density of states, with its SCF unconverged (24 atoms, 32 k-points, 256-point k-mesh for the density of states): 50 min on 16 vCPUs (AMD EPYC).", "r²SCAN+SOC single point with density of states, with its SCF unconverged (24 atoms, 32 k-points, 256-point k-mesh for the density of states): 4.5 h on 32 vCPUs (Intel Xeon).", "r²SCAN+SOC single point with density of states (24 atoms, 32 k-points, 256-point k-mesh for the density of states): 2.6 h on 16 vCPUs (Intel Xeon).", "Together these used 844 vCPU-hours."]}}